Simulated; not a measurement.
{"formula": "Sn3SeS3", "space_group": "Cmcm", "property": "electric field gradients and quadrupole couplings", "method": {"name": "r²SCAN+rVV10", "program": "dft", "known_error": "In our tests on 74 crystals, 83 quadrupole couplings of various elements lay typically 10% from the measured ones, and within 25% four times in five, though small ones can be far off."}, "notes": ["The gradients are for atoms at rest. Vzz is the tensor's principal value of largest size. A coupling is the size of eQVzz/h, for the isotope's tabulated quadrupole moment Q (Stone, IAEA, INDC(NDS)-0833, 2021). A site's number counts its element's sites in the structure's order.", "Spin–orbit coupling is left out, which can move the gradients at and beside Sn. In our tests it moved some heavy elements' by next to nothing, and Bi's in Bi₂Se₃ by over half."], "caution": "Some of these results are doubtful; see the notes after them.", "values": {"sites": {"Sn1": {"Vzz_1e21_V_per_m2": -9.21, "asymmetry": 0.91}, "Sn2": {"Vzz_1e21_V_per_m2": -5.71, "asymmetry": 0.29}, "Se": {"Vzz_1e21_V_per_m2": -33.5, "asymmetry": 0.11}, "S1": {"Vzz_1e21_V_per_m2": 5.78, "asymmetry": 0.76, "Vzz_axis": "along c (towards a neighbouring Sn)", "isotope": "33S", "quadrupole_coupling_size_MHz": 9.69, "highest_NQR_line_MHz": 5.29}, "S2": {"Vzz_1e21_V_per_m2": -2.59, "asymmetry": 0.32, "Vzz_axis": "towards a neighbouring Sn", "isotope": "33S", "quadrupole_coupling_size_MHz": 4.34, "highest_NQR_line_MHz": 2.21}}}, "structure": {"cell": {"a": 11.273, "b": 11.175, "c": 5.52}, "sites": [["Sn", "4c", 0, 0.1339, 0.25], ["Sn", "8g", 0.2456, 0.3763, 0.25], ["Se", "4c", 0, 0.3726, 0.25], ["S", "4c", 0, 0.8826, 0.25], ["S", "8g", 0.2382, 0.1243, 0.25]], "relaxed_in": "r²SCAN+rVV10", "starting_structure": "a calculated one from the Alexandria database"}, "ground_state": {"method": "r²SCAN+rVV10", "program": "dft", "energy_above_hull_meV_per_atom": 127, "magnetic_order": "none"}, "notes_on_the_results": {"notes": ["By Löwdin's projections, S1's p orbital along the axis of Vzz holds 1.44 electrons, and the two across it 1.57 each on average; S2's p orbital along the axis of Vzz holds 1.57 electrons, and the two across it 1.50 each on average. These counts move charge from anions to cations, so they compare only between sites with like neighbours, and to about 0.03 electron. In our tests an imbalance of under 0.2 electron followed the gradient poorly.", "At Sn1, Sn2 and Se, a coarser mesh of k-points may change the gradient by up to a quarter, or by 0.04 × 10²¹ V/m² where it is small.", "Where the asymmetry is near 1, Vzz's sign and axis say little."]}, "run_times": {"this_property": ["r²SCAN+rVV10 single point with electric field gradients, 2 runs (14 atoms): 12 s (250 k-points) and 20 s (512 k-points) on 16 vCPUs (Intel Xeon).", "r²SCAN+rVV10 single point (14 atoms, 250 k-points): 20 s on 16 vCPUs (Intel Xeon).", "Together these used 14 vCPU-minutes."]}}